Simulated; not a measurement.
{"material": "amorphous SiO₂/largely crystalline HfO₂ with an oxide layer of 75% Ba and 25% V", "family": "dipole layers between amorphous silica and largely crystalline hafnia", "design": {"dopant": "V", "codopant": "Ba", "share": 75}, "added_cations_1e14_per_cm2": {"Ba": 5.44, "V": 1.81}, "method": "Learned potentials made this structure. NEP89 quenched the two films, and PET-MAD relaxed them, and then, with every mass set to 25 u, melted the middle of the stack at 5000 K, held it at 3200 K for 4.5 ps, cooled it to 1400 K in 9 ps and then to 100 K, and relaxed it. r²SCAN at 500 eV (PAW, Γ point, dipole correction) then relaxed it for up to 12 steps, towards 0.12 eV/Å. Atoms tagged 0 stayed where the potentials put them, and those tagged 2 moved as one body. The undoped stacks' and crystalline oxides' values were calculated beforehand in the DFT code, with the same PAW files. A threshold shift is the vacuum step of a blank, which is the same stack with a layer of HfO₂, less this stack's.", "check_against_measurements": "This method missed its check: for six elements, differences between mean shifts were 0.32 V off, where 0.25 was allowed and predicting no change gives 0.44. That supports a large change's direction, and not its size. The other quantities are unchecked. No measured shift was compared for Ba. No measured shift was compared for V.", "limits": "There is no silicon channel, gate metal or fixed charge, and the layer was put at the interface by hand. The potentials have no explicit long-range electrostatics. PET-MAD's energies favour large dipoles more than r²SCAN's do, so it probably exaggerates differences between layers. The slab's free faces can set its gap. The melt's height is fixed by an assumed volume for each oxide, which the added thickness mostly repeats.", "note": "This is one small glass. Its step scatters from glass to glass by 0.6 to 1.2 V, depending on the layer, so only the mean of many is a prediction. A state's shares are as the DFT code divides it among the atoms, and another division would give other shares.", "zero_of_the_shifts": "The blank only adds HfO₂ to HfO₂, which should shift nothing, yet its vacuum step lies 0.26 ± 0.05 V from that of the stack with no layer, for an unknown cause. So the zero of these shifts is unsure by about that much, and those from the blank were mostly more negative than the measured ones.", "threshold_shift_of_all_cells_V": {"mean": -1.229, "standard_error": 0.091, "cells": 128, "mean_from_the_stack_with_no_layer": -0.965}, "r2SCAN": {"vacuum_step_hafnia_less_silica_eV": 0.723, "slab_gap_eV": 0.841, "highest_filled_state_shares": {"O": 0.96, "Si": 0.0, "Hf": 0.04, "Ba": 0.0, "V": 0.0}, "lowest_empty_state_shares": {"O": 0.25, "Si": 0.02, "Hf": 0.0, "Ba": 0.01, "V": 0.73}, "threshold_shift_V": -1.722, "largest_force_left_eV_per_angstrom": 0.088, "dopants": {"Ba": {"effective_coordination_number": 5.99, "oxygen_bond_angstrom": 2.747, "share_of_its_oxygens_on_Si": 0.5, "share_of_its_oxygens_on_Hf": 0.53}, "V": {"effective_coordination_number": 4.02, "oxygen_bond_angstrom": 1.734, "share_of_its_oxygens_on_Si": 0.44, "share_of_its_oxygens_on_Hf": 0.33}}, "Si_O_Si_bridges": 43, "oxygens_on_one_Si": 10, "O_O_bonds": 0}, "structure_from_the_learned_potentials": {"cell_angstrom": [10.5, 10.5, 30.0], "elements": "O O Si Si Si Si O Si O O O Si O O O O O O O O Si Si Si Si O O O O O O O Si O O O O O O Si O Si O O O Si Si Si Si O O Si Si Si O O O Si O O O O O O Si Si Si O O O O O O Hf O O O Hf O Hf O O Hf Hf O Hf O O O O Hf O Hf Hf O O O O O O O O O O O O O O O O Hf O O Hf Hf O Hf O O O O Hf Hf Hf O Hf Hf Hf Hf O O O O O O Hf O O O O Hf Hf O O Hf Ba O O O O Ba V O O Ba Ba O V O O O O Ba Ba", "tags": "0100001111100111010100100100001000100110110110111110111110110001001100001121112222212221222111221122212121111112122221121212122112112221121121211111111111111111111", "positions_angstrom": [[1.488, 1.186, 7.029], [3.601, 1.463, 9.953], [5.208, 3.607, 6.374], [2.001, 6.512, 8.594], [0.108, 1.765, 7.724], [2.524, 10.424, 6.804], [9.335, 1.397, 11.597], [9.076, 1.538, 13.196], [3.255, 3.104, 11.895], [3.655, 0.486, 12.403], [7.243, 5.342, 14.367], [10.142, 4.735, 8.024], [2.964, 9.984, 8.322], [9.905, 9.702, 10.213], [4.639, 9.594, 10.336], [8.456, 0.02, 16.109], [0.076, 7.246, 5.23], [6.329, 7.002, 12.407], [6.92, 10.474, 6.242], [5.522, 9.371, 12.83], [5.449, 0.636, 6.576], [6.545, 5.991, 6.515], [4.095, 4.518, 11.642], [3.738, 6.014, 6.238], [5.057, 3.62, 7.99], [6.878, 4.541, 10.09], [7.717, 6.801, 5.759], [5.443, 2.107, 5.897], [2.614, 6.814, 5.406], [1.752, 9.341, 5.872], [2.353, 7.086, 10.043], [5.653, 4.68, 9.053], [9.348, 0.839, 7.215], [1.266, 7.563, 7.598], [7.578, 9.083, 11.211], [9.539, 5.99, 7.203], [3.376, 6.123, 7.823], [3.176, 8.336, 12.183], [8.211, 5.517, 10.226], [9.103, 8.836, 6.345], [4.204, 9.52, 11.892], [0.123, 1.654, 9.317], [10.342, 3.314, 7.244], [9.125, 2.98, 13.814], [6.822, 5.496, 12.84], [9.23, 7.217, 6.159], [2.907, 1.575, 11.414], [6.898, 8.516, 12.571], [4.397, 4.834, 10.091], [9.256, 4.616, 9.387], [10.432, 0.726, 10.626], [4.172, 0.146, 9.201], [2.285, 7.036, 11.674], [8.206, 5.381, 11.881], [8.501, 7.132, 9.847], [0.846, 6.978, 12.26], [0.384, 8.316, 16.658], [7.96, 9.428, 8.439], [1.388, 0.98, 11.368], [7.776, 8.584, 13.938], [6.523, 4.466, 5.948], [3.907, 4.44, 5.81], [3.986, 0.092, 6.056], [8.509, 8.814, 9.888], [1.427, 7.761, 5.982], [8.323, 10.082, 7.013], [5.477, 4.532, 12.549], [3.149, 5.698, 12.232], [5.176, 6.732, 6.048], [1.083, 5.178, 8.634], [6.45, 5.825, 8.166], [5.37, 0.556, 8.195], [4.197, 2.508, 17.606], [5.994, 0.486, 20.801], [7.556, 4.25, 22.948], [6.032, 8.767, 17.036], [6.03, 10.15, 19.003], [7.91, 0.516, 18.947], [7.556, 8.03, 24.327], [0.561, 6.784, 22.745], [4.056, 4.255, 22.957], [5.807, 5.366, 23.231], [4.054, 8.033, 24.332], [9.406, 8.073, 20.764], [5.806, 0.122, 23.239], [0.556, 4.254, 22.957], [9.306, 1.484, 24.72], [2.811, 1.202, 18.229], [2.305, 1.489, 24.727], [4.056, 2.785, 24.351], [5.806, 1.486, 24.717], [0.596, 6.847, 20.661], [7.658, 6.906, 20.654], [9.288, 5.556, 21.056], [2.306, 9.182, 24.764], [2.306, 3.934, 24.77], [2.686, 4.263, 17.624], [2.067, 2.87, 21.063], [9.302, 3.93, 24.769], [0.559, 9.508, 22.947], [4.048, 1.536, 22.764], [6.06, 5.637, 20.966], [2.304, 6.739, 24.71], [5.576, 1.019, 17.58], [7.554, 1.532, 22.762], [0.58, 3.11, 18.88], [1.339, 8.233, 19.556], [2.241, 5.674, 21.065], [4.308, 3.597, 19.521], [5.928, 4.689, 19.146], [9.339, 4.292, 17.218], [4.044, 6.784, 22.746], [9.275, 9.529, 19.394], [0.558, 8.032, 24.332], [5.808, 9.178, 24.759], [2.306, 0.128, 23.245], [7.556, 9.504, 22.941], [4.133, 9.097, 18.776], [0.305, 0.325, 18.959], [4.054, 9.509, 22.947], [2.21, 9.948, 19.113], [0.556, 2.785, 24.352], [2.339, 4.19, 19.743], [9.307, 6.734, 24.699], [0.615, 1.658, 20.621], [9.306, 5.365, 23.231], [2.306, 5.372, 23.236], [7.734, 1.655, 20.683], [5.172, 6.423, 18.209], [5.809, 3.931, 24.77], [7.353, 3.248, 19.437], [2.064, 0.146, 20.963], [5.804, 6.737, 24.697], [0.558, 1.536, 22.764], [7.556, 2.783, 24.348], [3.811, 7.607, 16.147], [9.294, 0.314, 21.114], [9.305, 9.175, 24.757], [0.515, 5.55, 19.104], [9.296, 4.254, 19.38], [9.308, 0.122, 23.24], [7.21, 8.558, 19.538], [7.554, 6.778, 22.743], [0.797, 4.84, 17.071], [7.567, 2.765, 16.007], [10.166, 0.509, 13.99], [7.818, 5.786, 18.941], [0.703, 6.731, 16.421], [9.411, 2.843, 20.837], [10.202, 5.372, 13.685], [4.658, 7.879, 17.539], [7.76, 0.684, 13.671], [1.218, 4.105, 15.33], [4.746, 10.43, 15.235], [7.834, 6.817, 16.564], [3.8, 2.246, 15.69], [8.895, 9.906, 14.676], [1.563, 9.366, 16.96], [10.093, 8.674, 15.221], [9.647, 8.414, 17.731], [5.668, 3.98, 17.187], [3.79, 4.875, 15.19], [0.947, 1.474, 16.43]]}, "structure_after_r2SCAN": {"cell_angstrom": [10.5, 10.5, 30.0], "elements": "O O Si Si Si Si O Si O O O Si O O O O O O O O Si Si Si Si O O O O O O O Si O O O O O O Si O Si O O O Si Si Si Si O O Si Si Si O O O Si O O O O O O Si Si Si O O O O O O Hf O O O Hf O Hf O O Hf Hf O Hf O O O O Hf O Hf Hf O O O O O O O O O O O O O O O O Hf O O Hf Hf O Hf O O O O Hf Hf Hf O Hf Hf Hf Hf O O O O O O Hf O O O O Hf Hf O O Hf Ba O O O O Ba V O O Ba Ba O V O O O O Ba Ba", "tags": "0100001111100111010100100100001000100110110110111110111110110001001100001121112222212221222111221122212121111112122221121212122112112221121121211111111111111111111", "positions_angstrom": [[1.488, 1.186, 7.029], [3.601, 1.467, 9.941], [5.208, 3.607, 6.374], [2.001, 6.512, 8.594], [0.108, 1.765, 7.724], [2.524, 10.424, 6.804], [9.323, 1.446, 11.584], [9.03, 1.577, 13.19], [3.254, 3.119, 11.872], [3.643, 0.495, 12.384], [7.188, 5.448, 14.338], [10.142, 4.735, 8.024], [2.964, 9.984, 8.322], [9.893, 9.723, 10.224], [4.616, 9.586, 10.33], [8.4, -0.135, 16.049], [0.076, 7.246, 5.23], [6.305, 7.005, 12.279], [6.92, 10.474, 6.242], [5.485, 9.343, 12.815], [5.449, 0.636, 6.576], [6.545, 5.991, 6.515], [4.089, 4.535, 11.628], [3.738, 6.014, 6.238], [5.057, 3.62, 7.99], [6.885, 4.537, 10.073], [7.717, 6.801, 5.759], [5.443, 2.107, 5.897], [2.614, 6.814, 5.406], [1.752, 9.341, 5.872], [2.359, 7.096, 10.028], [5.653, 4.68, 9.053], [9.348, 0.839, 7.215], [1.266, 7.563, 7.598], [7.525, 9.12, 11.158], [9.539, 5.99, 7.203], [3.376, 6.123, 7.823], [3.106, 8.364, 12.168], [8.214, 5.527, 10.227], [9.103, 8.836, 6.345], [4.168, 9.517, 11.885], [0.117, 1.658, 9.31], [10.342, 3.314, 7.244], [9.026, 3.023, 13.805], [6.806, 5.528, 12.806], [9.23, 7.217, 6.159], [2.902, 1.59, 11.402], [6.867, 8.514, 12.512], [4.392, 4.835, 10.073], [9.255, 4.627, 9.38], [10.417, 0.751, 10.638], [4.172, 0.146, 9.201], [2.256, 7.038, 11.661], [8.203, 5.388, 11.869], [8.506, 7.144, 9.841], [0.804, 6.939, 12.201], [0.467, 8.358, 16.515], [7.96, 9.428, 8.439], [1.383, 1.006, 11.357], [7.799, 8.55, 13.834], [6.523, 4.466, 5.948], [3.907, 4.44, 5.81], [3.986, 0.092, 6.056], [8.505, 8.829, 9.891], [1.427, 7.761, 5.982], [8.323, 10.082, 7.013], [5.477, 4.542, 12.514], [3.156, 5.727, 12.2], [5.176, 6.732, 6.048], [1.083, 5.178, 8.634], [6.45, 5.825, 8.166], [5.37, 0.556, 8.195], [4.273, 2.532, 17.532], [6.098, 0.502, 20.67], [7.656, 4.27, 22.838], [6.088, 8.797, 16.91], [6.139, 10.168, 18.889], [8.002, 0.556, 18.81], [7.657, 8.05, 24.217], [0.661, 6.804, 22.636], [4.156, 4.275, 22.848], [5.907, 5.386, 23.122], [4.155, 8.053, 24.223], [9.506, 8.096, 20.624], [5.907, 0.142, 23.13], [0.656, 4.274, 22.848], [9.406, 1.505, 24.61], [2.906, 1.215, 18.135], [2.405, 1.509, 24.617], [4.156, 2.805, 24.241], [5.907, 1.507, 24.608], [0.696, 6.871, 20.559], [7.763, 6.938, 20.561], [9.392, 5.586, 20.949], [2.407, 9.202, 24.654], [2.406, 3.954, 24.661], [2.774, 4.294, 17.525], [2.177, 2.882, 20.959], [9.403, 3.95, 24.659], [0.659, 9.528, 22.838], [4.149, 1.556, 22.654], [6.152, 5.67, 20.842], [2.405, 6.759, 24.601], [5.658, 1.048, 17.464], [7.655, 1.552, 22.652], [0.683, 3.142, 18.789], [1.445, 8.237, 19.427], [2.334, 5.697, 20.947], [4.407, 3.621, 19.413], [6.032, 4.714, 19.055], [9.445, 4.309, 17.125], [4.144, 6.804, 22.637], [9.368, 9.564, 19.277], [0.658, 8.052, 24.222], [5.908, 9.198, 24.649], [2.406, 0.148, 23.135], [7.656, 9.524, 22.831], [4.226, 9.109, 18.677], [0.398, 0.351, 18.837], [4.155, 9.529, 22.838], [2.293, 9.96, 19.012], [0.656, 2.805, 24.242], [2.441, 4.207, 19.655], [9.408, 6.755, 24.589], [0.717, 1.685, 20.523], [9.406, 5.385, 23.121], [2.406, 5.392, 23.126], [7.834, 1.674, 20.586], [5.29, 6.424, 18.03], [5.91, 3.951, 24.66], [7.451, 3.262, 19.308], [2.149, 0.161, 20.84], [5.905, 6.758, 24.588], [0.658, 1.557, 22.655], [7.656, 2.803, 24.238], [3.85, 7.665, 16.057], [9.377, 0.332, 20.992], [9.405, 9.195, 24.647], [0.594, 5.596, 18.984], [9.399, 4.281, 19.295], [9.408, 0.142, 23.131], [7.305, 8.573, 19.407], [7.655, 6.798, 22.634], [0.891, 4.887, 16.983], [7.687, 2.61, 16.196], [10.139, 0.589, 13.984], [7.914, 5.804, 18.853], [0.766, 6.768, 16.278], [9.502, 2.865, 20.728], [10.166, 5.387, 13.736], [4.73, 7.901, 17.435], [7.745, 0.662, 13.624], [1.296, 4.135, 15.236], [4.714, 10.436, 15.208], [7.883, 6.846, 16.53], [3.796, 2.266, 15.63], [8.896, 9.872, 14.595], [1.651, 9.406, 16.803], [10.174, 8.715, 15.071], [9.747, 8.454, 17.602], [5.762, 3.973, 17.083], [3.917, 4.899, 15.156], [1.1, 1.532, 16.288]]}, "run_times": ["melt and quench of 2 cells with the learned potential PET-MAD, 64 runs (163 atoms): 2,195 to 5,053 s each on 4 vCPUs (AMD EPYC, Intel Xeon).", "r²SCAN relaxation, 128 runs (163 atoms): 127 to 901 s each on 16 vCPUs (AMD EPYC, Intel Xeon).", "HSE06 single point, 4 runs (163 atoms): 440 to 866 s each on 16 vCPUs (AMD EPYC, Intel Xeon)."]}